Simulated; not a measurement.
{"formula": "Nb4BC2", "space_group": "Cmcm", "property": "vacancy", "of": {"defect": "C vacancy", "charge": 0}, "method": {"name": "r²SCAN supercell, relaxed in a fixed cell", "program": "dft", "known_error": "In 25 pure metals the vacancy's energy was 0.3 eV from the measured one on average and up to 1.1 eV off; no alloy or metallic compound was checked, and of magnetic compounds only two oxides, whose O vacancies were 0.3 and 0.9 eV too high."}, "notes": ["It is in a supercell of 70 atoms that repeats every 9.5 Å.", "In the compound the chemical potential of C is at most its element's, and wherever it is lower, the vacancy costs less by as much."], "structure": {"cell": {"a": 3.206, "b": 10.261, "c": 10.736}, "sites": [["Nb", "4a", 0, 0, 0], ["Nb", "4c", 0, 0.4439, 0.25], ["Nb", "8f", 0, 0.2738, 0.6167], ["B", "4c", 0, 0.1016, 0.25], ["C", "8f", 0, 0.361, 0.0644]], "relaxed_in": "r²SCAN", "starting_structure": "a calculated one from the Alexandria database"}, "values": {"formation_energy_with_its_atom_put_in_its_element_eV": 1.94, "the_same_with_no_atom_moved_eV": 2.25, "element_as": "graphite (space group P6_3/mmc)", "change_of_net_moment_muB": 0.0}, "ground_state": {"method": "r²SCAN", "program": "dft", "energy_above_hull_meV_per_atom": 53, "magnetic_order": "none"}, "notes_on_the_results": {"notes": ["Relaxing moves the nearest atoms: 6 Nb by between 0.08 Å inwards and 0.06 Å outwards.", "A learned potential (PET-OMat) gave DFT its first guess, and found no other low minimum by pushing the atoms around this vacancy."]}, "run_times": {"this_property": ["The learned potential PET-OMat, relaxations of a supercell with a vacancy (69 atoms, 1 defect position): 47 s on 16 vCPUs (Intel Xeon).", "r²SCAN relaxation in a fixed cell, 2 runs (16 k-points, 6 steps): 24 s (69 atoms) and 27 s (70 atoms) on 16 vCPUs (AMD EPYC).", "r²SCAN single point, 6 runs: from 7 s (14 atoms, 900 k-points) to 91 s (69 atoms, 16 k-points, spin-polarised) on 16 vCPUs, summing to 5.1 min.", "r²SCAN single point (14 atoms, 80 k-points): 11 s on 4 vCPUs (Intel Xeon).", "Together these used 1.8 vCPU-hours.", "Its runs, timed or not, include those on the perfect crystal, but not any shared ones behind its element's energy."]}}